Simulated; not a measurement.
{"formula": "Mn3Co4Ga", "space_group": "I4/mmm", "property": "optical response and colour of a metal", "method": {"name": "r²SCAN", "program": "dft", "known_error": "In our tests on 21 metals, its reflectance near 633 nm missed the measured one by 4 percentage points in the median, but by 19 to 28 in copper, TiN and AuAl₂, and in an earlier test by 38 in VN."}, "notes": ["The spectrum is that of independent particles, without local fields or spin–orbit coupling. The free electrons' damping isn't calculated, but taken as 0.1 eV. The transitions between bands are smeared by 0.1 eV, and their lifetimes, which would smooth peaks and dips, are left out.", "A reflectance is a flat surface's at normal incidence, and the colour is that of its mirror reflection in daylight. They and ε are means over polarisations. The film is free-standing and has that mean ε, and the sunlight is AM1.5G. The sphere is far smaller than the wavelength, and a value for a range is a mean over photon energy. The dip is the lowest clear local minimum from 390 to 750 nm, and its place is only rough.", "These are the figures of the magnetic order that is given, and can change much with that order. The plasma energy and colour can be far off if the moments are false.", "The lowest plasmon is taken as the first energy at which ε₁ rises through zero with an ε₂ under 2, or under 5 if that zero is sharp. The strongest peak of energy loss can lie far higher. Over 8 eV ε₁ often grazes zero, so the plasmon can be many eV wide, and another zero could have counted. Its energy hasn't been tested against measurement.", "The remaining notes are on the crystal's structure and ground state.", "r²SCAN puts the magnetic metals Cr, Fe and Co too low in energy beside many of their compounds, so one that has been made can seem unstable, most of all where that element is among its competing phases.", "r²SCAN can give a metal moments that are too large, or that the real one lacks, and can choose the wrong order.", "r²SCAN's large moments on Mn made several metals' volumes over 5% too large in our tests."], "structure": {"cell": {"a": 4.003, "c": 11.417}, "sites": [["Mn", "2a", 0, 0, 0], ["Mn", "4e", 0, 0, 0.2513], ["Co", "8g", 0, 0.5, 0.1286], ["Ga", "2b", 0, 0, 0.5]], "relaxed_in": "r²SCAN", "starting_structure": "a calculated one from the Alexandria database"}, "values": {"unscreened_plasma_energy_of_free_electrons_eV": 2.94, "least_unscreened_plasma_energy_over_polarisations_eV": 2.73, "polarisation_of_plasmon_and_onset": "across c", "lowest_plasmon_eV": 15.89, "interband_onset_eV": null, "reflectance_percent": {"450 nm": 54, "550 nm": 52, "633 nm": 47, "650 nm": 45}, "permittivity_at_633_nm": {"ε1": 18, "ε2": 17}, "dip_in_reflectance": {"wavelength_nm": 740, "reflectance_percent": 36}, "interband_ε2": {"0.5 eV": 98, "0.75 eV": 51, "1 eV": 29, "1.25 eV": 17, "1.5 eV": 12, "2 eV": 20, "3 eV": 27, "5 eV": 6.7}, "colour_CIELAB": {"L*": 77, "a*": -2, "b*": -3, "C*": 3}, "sunlight_absorbed_by_an_opaque_piece_percent": 44, "daylight_through_a_10_nm_film_percent": 18, "width_of_hyperbolic_range_eV": 0.0, "absorption_of_a_small_sphere_in_water_um2_per_um3": {"400 to 700 nm": 8.4, "700 to 1350 nm": 7.6}, "mean_interband_ε2_from_800_to_2500_nm": 36}, "ground_state": {"method": "r²SCAN", "program": "dft", "energy_above_hull_meV_per_atom": 46, "magnetic_order": "ferromagnetic"}, "notes_on_the_results": {"notes": ["The DFT code chose how many empty bands to sum for the spectrum, and its ε₁ includes the higher ones' part at each photon energy. The spectrum's run starts from the saved density of an earlier SCF, which was checked to have the ground state's energy and moments. That SCF may have taken several tries, with other starts or solvers. Those count in the run's time, but not in its input, iterations or warnings.", "The free electrons' plasma energy is 2.94 eV (3.0 across c and 2.7 along c). The plasmon is given for light polarised across c, where the crystal conducts best. That polarisation's ε₁ first rises through zero at 1.49 eV, but with an ε₂ of 13 that is too damped to count as a plasmon. The lowest zero that is sharp, or has little loss, is the plasmon at 15.89 eV.", "Up to 8 eV, the mean ε₂ of the transitions between bands has local peaks of 27 at 3.0 eV and 5.7 at 7.6 eV. For light polarised across c, the ε₂ of the transitions between bands is already over 1 at 0.3 eV, the lowest energy that is looked at, so no onset is given. A clear window, in which it stays under 1 just above the plasmon, is looked for only where the plasmon lies under 5 eV.", "At 633 nm, depending on the polarisation, it reflects 46% across c and 49% along c, a contrast of 3 points.", "Between 0.5 and 5 eV, a small sphere of it in water absorbs with its most prominent peak at 1.50 eV, where its cross-section for each volume is 12 μm² per μm³ and ε is 0.43 + 10i. By 5 eV that cross-section has risen further, to 80. The sphere's plasmon needs ε₁ near −3.5 and a small ε₂.", "From 3.00 eV to 3.12 eV, ε₁ is negative for one polarisation and positive for another, and that is the widest of several such stretches. But to count as hyperbolic it has to be larger in size than ε₂ in both, and no such range is 0.05 eV wide. Within that stretch it comes nearest at 3.07 eV, where ε is −2.5 + 25i across c and 2.7 + 28i along c."]}, "run_times": {"this_property": ["r²SCAN single point with independent-particle optics (8 atoms, 864 k-points, k·p interpolation between the k-points, spin-polarised): 39 min on 16 vCPUs (Intel Xeon)."]}}